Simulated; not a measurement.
{"film": "amorphous La₂Hf₂O₇", "guest": "Re", "method": "Plane-wave PAW DFT in our DFT code, at Γ, in fixed periodic cells with one added atom of the guest. Many starts were proposed by a learned potential, and r²SCAN found every structure here, with a cutoff of 330 eV, coarse grids and a held total spin. Energies are single points at those structures, with a free spin and the program's search for lower electronic states, in r²SCAN, r²SCAN+rVV10 and PBEsol at 570 eV, and in HSE06 and DD-PBE0 at 510 eV. (The cutoffs are smooth, and the program's warnings quote their upper ends, 10% higher.) Another method may prefer another site, spin or path than r²SCAN's. DD-PBE0 is PBE0 with 1/ε∞ of exact exchange, here 0.24. A full shell with a wide gap was tested for a magnetic state only in r²SCAN. There is no spin–orbit coupling, and no thermal or zero-point term. A cell's highest filled and lowest empty Kohn–Sham levels are given where they lie at the guest, shifted for its images, which can put them outside the gap.", "cells": "The film is modelled by 6 periodic cells, with no surface, which were chosen from 8 for a low energy and a wide gap. First the learned potential PET-MAD-S 1.6 quenched them from the melt at a median rate of about 80 K/ps, with springs to keep hot anions from pairing. r²SCAN, in an earlier build of our DFT code, then aged each by keeping whichever of over 100 local disturbances lowered it, and r²SCAN+rVV10 relaxed it to zero stress. This record uses 2 of them.", "check_against_measurements": "We found no measured energy of solution or charge level to check these against. Ten ions' bonds in silica, two silicate glasses and As₂Se₃ were a mean of 3.7% from those in X-ray absorption, and mostly too long, which missed our mark of 3%. The measured ions have compensating charges nearby, which these lack, and six are in a glass of another composition.", "known_errors": "Cells scatter by a median 0.14 eV, and in 10 trials another seed's first search moved the stablest energy by a mean of 0.15 eV (each about 6% of a typical one), and at worst by 0.65 eV. In cells four times as large, 9 energies at charge +1 moved by a mean of 0.02 eV (about 1%), 16 at +2 by 0.10 eV (2%), and 10 at higher charges by 0.25 eV (5%), and at worst by 0.53 eV. About a tenth of charged sites have a potential that is centred away from the guest, and can be further off. VASP's r²SCAN, at the same structures, differed from 21 energies of solution by a mean of 0.04 eV (1.5%). A search twice as hard found a site over 0.1 eV lower for 16 of 81 charges, and ended that much higher for 3. Real films have rarer and deeper sites, and other defects, than a few small cells do, and their density may differ.", "film_alone": {"atoms_in_a_cell": {"Hf": 20, "La": 20, "O": 70}, "density_g_per_cm3": 7.73, "r²SCAN_permittivity_at_Γ_as_a_median_of_three_cells": {"static": 21.91, "optical": 4.13}, "gap_at_Γ_eV": {"r²SCAN": 4.1, "r²SCAN+rVV10": 4.03, "PBEsol": 3.6, "HSE06": 5.19, "DD-PBE0": 5.84}}, "definitions": "An energy of solution is that of moving one atom from its own crystal (hcp Re, relaxed in each semilocal method on a dense mesh), or from the vacuum, to the lowest site found in a cell. Any electrons go to or from the middle of that method's gap. A real contact sets another Fermi level, and each eV higher adds the charge × 1 eV, so a negative energy needn't mean that the metal dissolves. A charge is the whole cell's, and needn't be the guest's oxidation state. Its images are corrected by Kumagai and Oba's scheme. Charges from 0 to +6 were tried. A learned potential relaxed over 100 starts in a cell, in its voids and its bonds, and at each charge r²SCAN relaxed the lowest few and some others. In cell 1 r²SCAN also started from low sites found there for Ir, Co and Mo. In cell 2 r²SCAN also started from low sites found there for Mo, Ti and Au. The guest replaces no atom, so a slow reaction with the film could end lower. A charge has values only if r²SCAN leaves no loose electron, hole or spin in the film in at least half of the cells, though the film's own bonds may take up or give a pair of electrons. A level under 0 or over the gap lies in a band. Two of the film's atoms count as bonded up to 0.33 Å over their covalent radii's sum, unless both are Si, Ge, B or P and they share two or more N, O or C neighbours. A bond is listed as broken or made only if their distance also changes by over 0.5 Å, and a metal's contacts with metals, Si or Ge aren't listed.", "stablest_charge_at_mid-gap": {"r²SCAN": "+4", "r²SCAN+rVV10": "+4", "PBEsol": "+4", "HSE06": "+4", "DD-PBE0": "+4"}, "its_mean_energy_of_solution_eV": {"from_its_crystal": {"r²SCAN": 2.7, "r²SCAN+rVV10": 2.47, "PBEsol": 2.99}, "from_the_free_atom": {"r²SCAN": -4.8, "r²SCAN+rVV10": -5.49, "PBEsol": -5.8, "HSE06": -4.89, "DD-PBE0": -4.94}}, "references'_moments_μB": {"the_free_atom": 5.0}, "mean_charge_levels_over_the_valence_edge_eV": {"r²SCAN": {"+6/+5": 1.06, "+5/+4": 1.83, "+4/+2": 2.22, "+2/+1": 2.71, "+1/0": 3.1}, "r²SCAN+rVV10": {"+6/+5": 1.06, "+5/+4": 1.82, "+4/+2": 2.21, "+2/+1": 2.69, "+1/0": 3.1}, "PBEsol": {"+6/+5": 1.09, "+5/+4": 1.74, "+4/+2": 1.89, "+2/0": 2.44}, "HSE06": {"+6/+5": 1.55, "+5/+4": 2.46, "+4/+2": 3.02, "+2/+1": 3.44, "+1/0": 3.76}, "DD-PBE0": {"+6/+5": 1.89, "+5/+4": 2.8, "+4/+2": 3.35, "+2/+1": 3.77, "+1/0": 4.11}}, "methods_agree_on": {"the_stablest_charge": true, "the_sign_from_its_crystal": true, "the_sign_from_the_free_atom": true}, "by_charge": {"0": {"mean_from_its_crystal_eV": {"r²SCAN": 4.75, "r²SCAN+rVV10": 4.62, "PBEsol": 4.46}, "mean_from_the_free_atom_eV": {"r²SCAN": -2.76, "r²SCAN+rVV10": -3.34, "PBEsol": -4.33, "HSE06": -2.03, "DD-PBE0": -2.04}, "r²SCAN_lowest_sites": {"cell 1": {"from_its_crystal_eV": 4.82, "film's_bonds_changed": {"broken": {"La–O": 2}}, "neighbours_Å": "O 2.15, O 2.18, O 2.19, O 2.19, O 2.26, Hf 2.68, Hf 2.73", "guest's_Bader_charge_e": 0.45, "cell's_moment_μB": 1.0, "guest's_Hirshfeld_moment_μB": 0.53, "highest_filled_level": {"over_the_film's_valence_edge_eV": 2.52, "share_on_the_guest": 0.57}, "lowest_empty_level": {"over_the_film's_valence_edge_eV": 3.56, "share_on_the_guest": 0.38}, "atoms_within_3.6_Å_of_the_guest_xyz": "O -0.80 1.60 -1.19; O 1.70 1.25 0.53; O -1.52 -0.97 -1.24; O 0.64 -1.97 0.72; O -1.87 -0.42 1.20; Hf 2.14 -0.70 1.45; Hf -2.58 0.80 -0.39; La -0.01 2.68 1.49; La -0.04 -0.38 -3.05; Hf -0.96 -0.47 3.05; La -1.69 -2.79 0.32; O 3.27 -0.75 -0.33; Hf 2.94 1.09 -1.25; O 1.11 -0.84 3.25; O -2.53 2.25 1.05"}, "cell 2": {"from_its_crystal_eV": 4.68, "film's_bonds_changed": "none", "neighbours_Å": "O 2.06, O 2.09, O 2.10, O 2.20", "guest's_Bader_charge_e": 0.37, "cell's_moment_μB": 1.0, "guest's_Hirshfeld_moment_μB": 0.67, "highest_filled_level": {"over_the_film's_valence_edge_eV": 2.18, "share_on_the_guest": 0.57}, "lowest_empty_level": {"over_the_film's_valence_edge_eV": 3.21, "share_on_the_guest": 0.48}, "atoms_within_3.6_Å_of_the_guest_xyz": "O -0.65 -1.19 1.55; O 0.92 0.49 -1.81; O -1.13 -1.35 -1.14; O 0.95 1.32 1.48; Hf -2.52 -0.90 0.55; Hf 2.28 1.45 -0.45; Hf -0.95 2.15 1.51; La 1.72 -0.99 2.22; Hf -0.03 -1.19 -2.89; O -2.83 1.09 1.19; O 3.29 -0.12 0.35; La -0.18 -3.39 0.27; O -1.51 3.05 -0.21"}}}, "+1": {"mean_from_its_crystal_eV": {"r²SCAN": 3.7, "r²SCAN+rVV10": 3.54, "PBEsol": 3.94}, "mean_from_the_free_atom_eV": {"r²SCAN": -3.81, "r²SCAN+rVV10": -4.42, "PBEsol": -4.85, "HSE06": -3.2, "DD-PBE0": -3.23}, "r²SCAN_lowest_sites": {"cell 1": {"from_its_crystal_eV": 3.78, "charge_correction_in_that_eV": 0.07, "film's_bonds_changed": "none", "neighbours_Å": "O 2.01, O 2.06, O 2.10, O 2.16, Hf 2.65, La 3.02", "guest's_Bader_charge_e": 0.85, "cell's_moment_μB": 2.0, "guest's_Hirshfeld_moment_μB": 1.48, "highest_filled_level": {"over_the_film's_valence_edge_eV": 2.22, "share_on_the_guest": 0.57}, "lowest_empty_level": {"over_the_film's_valence_edge_eV": 3.43, "share_on_the_guest": 0.5}, "atoms_within_3.6_Å_of_the_guest_xyz": "O 0.30 1.58 1.20; O -1.98 -0.49 0.31; O -0.06 -1.74 -1.18; O 1.92 0.42 -0.89; Hf 1.95 -1.73 -0.49; La -1.78 -0.26 -2.42; O 2.70 -0.81 1.31; La -0.99 -2.73 1.36; O -0.05 1.37 -3.08; La -1.81 2.68 1.13; La 1.94 2.90 -0.22; O -2.48 2.04 -1.55"}, "cell 2": {"from_its_crystal_eV": 3.62, "charge_correction_in_that_eV": 0.01, "film's_bonds_changed": {"broken": {"Hf–O": 2, "La–O": 20}, "made": {"Hf–O": 1, "La–O": 18}}, "neighbours_Å": "O 1.96, O 2.01, O 2.08, O 2.43, Hf 2.74, La 3.37", "guest's_Bader_charge_e": 0.79, "cell's_moment_μB": 2.0, "guest's_Hirshfeld_moment_μB": 1.51, "highest_filled_level": {"over_the_film's_valence_edge_eV": 2.32, "share_on_the_guest": 0.59}, "lowest_empty_level": {"over_the_film's_valence_edge_eV": 3.61, "share_on_the_guest": 0.38}, "atoms_within_3.6_Å_of_the_guest_xyz": "O -1.63 -0.98 0.45; O 0.84 0.22 1.81; O 1.39 1.23 -0.95; O -0.90 0.02 -2.26; Hf -0.64 2.05 -1.70; Hf 2.58 -0.29 -1.70; O 2.99 -1.04 0.13; O -2.34 2.20 -0.37; La -0.69 -2.47 -2.08; La -0.88 2.92 1.45; O 1.75 -2.29 -1.96; Hf 1.18 -1.46 2.97; Hf -2.53 -0.93 2.35"}}}, "+2": {"mean_from_its_crystal_eV": {"r²SCAN": 3.04, "r²SCAN+rVV10": 2.86, "PBEsol": 3.18}, "mean_from_the_free_atom_eV": {"r²SCAN": -4.46, "r²SCAN+rVV10": -5.1, "PBEsol": -5.61, "HSE06": -4.04, "DD-PBE0": -4.08}, "r²SCAN_lowest_sites": {"cell 1": {"from_its_crystal_eV": 3.13, "charge_correction_in_that_eV": 0.2, "film's_bonds_changed": {"broken": {"La–O": 3}, "made": {"La–O": 4}}, "neighbours_Å": "O 1.86, O 1.92, O 2.05, O 2.12, La 2.89", "guest's_Bader_charge_e": 1.21, "cell's_moment_μB": 1.0, "guest's_Hirshfeld_moment_μB": 0.7, "highest_filled_level": {"over_the_film's_valence_edge_eV": 1.92, "share_on_the_guest": 0.54}, "lowest_empty_level": {"over_the_film's_valence_edge_eV": 3.15, "share_on_the_guest": 0.51}, "atoms_within_3.6_Å_of_the_guest_xyz": "O -1.03 -1.11 -1.08; O 1.06 1.35 -0.85; O -0.31 -1.41 1.46; O 0.66 1.06 1.71; Hf -1.13 0.36 2.52; La 2.18 -1.68 0.88; La 0.17 3.16 0.60; O -1.91 2.27 1.66; O 3.50 0.13 0.09"}, "cell 2": {"from_its_crystal_eV": 2.95, "charge_correction_in_that_eV": 0.18, "film's_bonds_changed": {"broken": {"Hf–O": 2, "La–O": 19}, "made": {"Hf–O": 1, "La–O": 19}}, "neighbours_Å": "O 1.86, O 1.88, O 1.98, O 2.74, La 3.33", "guest's_Bader_charge_e": 1.1, "cell's_moment_μB": 1.0, "guest's_Hirshfeld_moment_μB": 0.76, "highest_filled_level": {"over_the_film's_valence_edge_eV": 1.74, "share_on_the_guest": 0.59}, "lowest_empty_level": {"over_the_film's_valence_edge_eV": 3.18, "share_on_the_guest": 0.52}, "atoms_within_3.6_Å_of_the_guest_xyz": "O -1.62 -0.90 0.20; O 0.74 0.23 1.71; O 1.15 1.08 -1.19; O -1.07 0.00 -2.52; Hf -0.79 1.99 -1.90; O 2.86 -1.09 -0.06; Hf 2.48 -0.37 -1.91; O -2.44 2.13 -0.58; La -0.99 2.92 1.25; Hf 1.11 -1.56 2.82; La -0.82 -2.50 -2.29; O -0.89 -2.02 2.76; O 1.61 -2.32 -2.14; Hf -2.64 -0.97 2.20"}}}, "+3": {"mean_from_its_crystal_eV": {"r²SCAN": 3.01, "r²SCAN+rVV10": 2.81, "PBEsol": 3.12}, "mean_from_the_free_atom_eV": {"r²SCAN": -4.49, "r²SCAN+rVV10": -5.15, "PBEsol": -5.67, "HSE06": -4.32, "DD-PBE0": -4.36}, "r²SCAN_lowest_sites": {"cell 1": {"from_its_crystal_eV": 2.94, "charge_correction_in_that_eV": 0.66, "film's_bonds_changed": {"broken": {"La–O": 4}, "made": {"La–O": 3}}, "neighbours_Å": "O 1.94, O 2.02, O 2.06, O 2.08, O 2.08, La 2.98, La 3.31", "guest's_Bader_charge_e": 1.64, "cell's_moment_μB": 2.0, "guest's_Hirshfeld_moment_μB": 1.45, "highest_filled_level": {"over_the_film's_valence_edge_eV": 1.52, "share_on_the_guest": 0.56}, "lowest_empty_level": {"over_the_film's_valence_edge_eV": 3.25, "share_on_the_guest": 0.51}, "atoms_within_3.6_Å_of_the_guest_xyz": "O 0.61 -0.56 1.76; O 0.22 1.58 -1.23; O 2.04 0.05 -0.30; O -1.48 -0.46 -1.38; O -1.77 0.67 0.86; La 0.66 2.59 1.32; Hf 2.59 -1.11 1.33; Hf -3.05 -0.80 -0.11; Hf 2.30 1.57 -1.72; O -2.09 -2.46 0.63; La 0.25 -3.09 -1.15; La -1.04 1.02 -3.27"}, "cell 2": {"from_its_crystal_eV": 3.08, "charge_correction_in_that_eV": 0.67, "film's_bonds_changed": {"broken": {"Hf–O": 4, "La–O": 14}, "made": {"Hf–O": 2, "La–O": 16}}, "neighbours_Å": "O 1.73, O 1.99, O 2.02, O 2.03", "guest's_Bader_charge_e": 1.57, "cell's_moment_μB": 0.0, "guest's_Hirshfeld_moment_μB": 0.03, "highest_filled_level": {"over_the_film's_valence_edge_eV": 1.58, "share_on_the_guest": 0.57}, "lowest_empty_level": {"over_the_film's_valence_edge_eV": 2.76, "share_on_the_guest": 0.48}, "atoms_within_3.6_Å_of_the_guest_xyz": "O -0.01 -1.69 0.36; O -1.86 0.46 -0.54; O 1.77 0.57 0.78; O 0.43 1.27 -1.53; Hf -1.36 0.75 -2.66; O -1.14 -1.27 -2.64; La -2.42 -0.26 2.04; O 2.36 -1.77 -1.35; La 2.85 0.62 -1.51; La 0.41 2.35 2.32; O -2.00 2.03 2.02; O -0.45 3.55 0.18"}}}, "+4": {"mean_from_its_crystal_eV": {"r²SCAN": 2.7, "r²SCAN+rVV10": 2.47, "PBEsol": 2.99}, "mean_from_the_free_atom_eV": {"r²SCAN": -4.8, "r²SCAN+rVV10": -5.49, "PBEsol": -5.8, "HSE06": -4.89, "DD-PBE0": -4.94}, "r²SCAN_lowest_sites": {"cell 1": {"from_its_crystal_eV": 2.38, "charge_correction_in_that_eV": 0.9, "film's_bonds_changed": {"broken": {"Hf–O": 2, "La–O": 5}, "made": {"La–O": 6}}, "neighbours_Å": "O 1.99, O 2.02, O 2.04, O 2.04, O 2.06, O 2.10", "guest's_Bader_charge_e": 2.19, "cell's_moment_μB": 3.0, "guest's_Hirshfeld_moment_μB": 2.11, "highest_filled_level": {"over_the_film's_valence_edge_eV": 1.53, "share_on_the_guest": 0.54}, "lowest_empty_level": {"over_the_film's_valence_edge_eV": 2.91, "share_on_the_guest": 0.47}, "atoms_within_3.6_Å_of_the_guest_xyz": "O 1.40 -1.41 -0.14; O 0.84 1.51 -1.04; O -1.29 -1.38 0.75; O -1.25 -0.20 -1.61; O 1.20 0.43 1.62; O -1.51 1.34 0.58; Hf -2.79 -0.39 -0.28; Hf 2.93 -0.63 1.13; La 0.98 2.84 1.15; La 0.46 -3.05 -1.44; O 3.43 0.09 -0.73"}, "cell 2": {"from_its_crystal_eV": 3.02, "charge_correction_in_that_eV": 1.08, "film's_bonds_changed": {"broken": {"Hf–O": 4, "La–O": 15}, "made": {"Hf–O": 2, "La–O": 17}}, "neighbours_Å": "O 1.90, O 2.05, O 2.06, O 2.08, O 2.11, O 2.16", "guest's_Bader_charge_e": 2.16, "cell's_moment_μB": 3.0, "guest's_Hirshfeld_moment_μB": 2.06, "highest_filled_level": {"over_the_film's_valence_edge_eV": 0.98, "share_on_the_guest": 0.51}, "lowest_empty_level": {"over_the_film's_valence_edge_eV": 2.55, "share_on_the_guest": 0.47}, "atoms_within_3.6_Å_of_the_guest_xyz": "O -0.52 -1.46 1.11; O -1.85 0.88 0.14; O 1.64 -1.05 -0.67; O 1.29 0.75 1.44; O 0.38 1.67 -1.23; O -1.10 -0.78 -1.68; Hf -1.56 1.24 -2.11; La 2.79 1.13 -0.94; La -2.44 -0.06 2.36; La 1.72 -2.85 0.99; La 0.83 -1.41 -3.15"}}}, "+5": {"mean_from_its_crystal_eV": {"r²SCAN": 2.92, "r²SCAN+rVV10": 2.67, "PBEsol": 3.04}, "mean_from_the_free_atom_eV": {"r²SCAN": -4.58, "r²SCAN+rVV10": -5.29, "PBEsol": -5.75, "HSE06": -4.76, "DD-PBE0": -4.81}, "r²SCAN_lowest_sites": {"cell 1": {"from_its_crystal_eV": 2.72, "charge_correction_in_that_eV": 1.52, "film's_bonds_changed": {"broken": {"Hf–O": 2, "La–O": 5}, "made": {"La–O": 6}}, "neighbours_Å": "O 1.85, O 1.92, O 1.94, O 2.03, O 2.05, O 2.12", "guest's_Bader_charge_e": 2.51, "cell's_moment_μB": 2.0, "guest's_Hirshfeld_moment_μB": 1.37, "highest_filled_level": {"over_the_film's_valence_edge_eV": 0.89, "share_on_the_guest": 0.51}, "lowest_empty_level": {"over_the_film's_valence_edge_eV": 1.99, "share_on_the_guest": 0.52}, "atoms_within_3.6_Å_of_the_guest_xyz": "O 1.27 -1.34 -0.15; O 0.74 1.45 -1.02; O -1.29 -1.16 0.86; O -1.25 -0.25 -1.58; O 1.19 0.44 1.61; O -1.51 1.37 0.56; Hf -2.86 -0.36 -0.30; Hf 2.94 -0.61 1.17; La 0.94 2.86 1.20; O 3.34 0.02 -0.75; La 0.39 -3.11 -1.50"}, "cell 2": {"from_its_crystal_eV": 3.12, "charge_correction_in_that_eV": 1.31, "film's_bonds_changed": {"broken": {"Hf–O": 7, "La–O": 17}, "made": {"Hf–O": 7, "La–O": 14}}, "neighbours_Å": "O 1.83, O 1.86, O 1.86, O 2.00, O 2.07", "guest's_Bader_charge_e": 2.45, "cell's_moment_μB": 2.0, "guest's_Hirshfeld_moment_μB": 1.37, "highest_filled_level": {"over_the_film's_valence_edge_eV": 0.9, "share_on_the_guest": 0.51}, "lowest_empty_level": {"over_the_film's_valence_edge_eV": 2.48, "share_on_the_guest": 0.56}, "atoms_within_3.6_Å_of_the_guest_xyz": "O -0.60 -1.56 0.74; O 1.41 0.74 0.96; O -0.74 0.77 -1.53; O 1.40 -0.95 -1.06; O -1.31 1.12 1.15; O -2.39 -1.41 -1.64; Hf 3.23 -0.90 0.09; O 2.13 -2.36 1.10; La 0.67 -3.21 -0.74; Hf -1.11 -0.69 -3.12; La 1.31 2.31 -2.41; O 3.31 0.96 -1.02"}}}, "+6": {"mean_from_its_crystal_eV": {"r²SCAN": 3.91, "r²SCAN+rVV10": 3.62, "PBEsol": 3.75}, "mean_from_the_free_atom_eV": {"r²SCAN": -3.59, "r²SCAN+rVV10": -4.34, "PBEsol": -5.04, "HSE06": -3.72, "DD-PBE0": -3.78}, "r²SCAN_lowest_sites": {"cell 1": {"from_its_crystal_eV": 3.72, "charge_correction_in_that_eV": 2.28, "film's_bonds_changed": {"broken": {"Hf–O": 2, "La–O": 5}, "made": {"La–O": 6}}, "neighbours_Å": "O 1.83, O 1.84, O 1.85, O 1.95, O 2.02, O 2.12", "guest's_Bader_charge_e": 2.8, "cell's_moment_μB": 1.0, "guest's_Hirshfeld_moment_μB": 0.68, "highest_filled_level": {"over_the_film's_valence_edge_eV": 0.22, "share_on_the_guest": 0.49}, "lowest_empty_level": {"over_the_film's_valence_edge_eV": 1.26, "share_on_the_guest": 0.51}, "atoms_within_3.6_Å_of_the_guest_xyz": "O 0.69 1.35 -1.03; O -1.20 -1.12 0.83; O 1.27 -1.33 -0.20; O 1.13 0.44 1.53; O -1.23 -0.28 -1.58; O -1.52 1.37 0.54; Hf -2.90 -0.33 -0.35; Hf 2.95 -0.63 1.15; La 0.95 2.91 1.26; O 3.33 0.02 -0.77; La 0.37 -3.12 -1.55"}, "cell 2": {"from_its_crystal_eV": 4.1, "charge_correction_in_that_eV": 2.02, "film's_bonds_changed": {"broken": {"Hf–O": 7, "La–O": 17}, "made": {"Hf–O": 7, "La–O": 14}}, "neighbours_Å": "O 1.78, O 1.79, O 1.85, O 1.91, O 2.02", "guest's_Bader_charge_e": 2.75, "cell's_moment_μB": 1.0, "guest's_Hirshfeld_moment_μB": 0.68, "highest_filled_level": {"over_the_film's_valence_edge_eV": 0.09, "share_on_the_guest": 0.5}, "lowest_empty_level": {"over_the_film's_valence_edge_eV": 1.18, "share_on_the_guest": 0.51}, "atoms_within_3.6_Å_of_the_guest_xyz": "O -0.51 -1.51 0.80; O -0.55 0.90 -1.45; O 1.38 0.73 0.99; O 1.37 -0.90 -0.98; O -1.25 1.10 1.15; O -2.21 -1.19 -1.51; Hf -1.01 -0.65 -3.11; O 2.19 -2.33 1.13; La 0.77 -3.23 -0.70; Hf 3.30 -0.87 0.15"}}}}, "run_times": ["the guest's starting places, by geometry alone, 2 runs: 6 to 8 s each on 4 vCPUs (AMD EPYC 9755).", "relaxations with a learned potential, and not DFT, 28 runs (111 atoms): 4 to 17 s each on one shared H100.", "relaxations at each charge, in r²SCAN at the searches' cutoff, in our DFT code, 2 runs (111 atoms): 602 to 641 s each on one H100.", "relaxations at each charge, in r²SCAN at the searches' cutoff, in our DFT code, 16 runs (111 atoms): 954 to 7,755 s each on 4 vCPUs (AMD EPYC 9755).", "single points in r²SCAN, then r²SCAN+rVV10, then PBEsol, with the search for lower states, in our DFT code, 16 runs (110 to 111 atoms): 383 to 3,449 s each on 8 vCPUs (AMD EPYC 9755, Intel Xeon).", "single points in HSE06, then DD-PBE0, with the search for lower states, in our DFT code, 16 runs (110 to 111 atoms): 18 to 125 s each on one H100.", "relaxations of the film with the guest taken out, in r²SCAN at the searches' cutoff, in our DFT code, 6 runs (110 atoms): 507 to 2,029 s each on 4 vCPUs (AMD EPYC 9755).", "single points in r²SCAN, with the search for lower states, in our DFT code, 5 runs (110 atoms): 301 to 919 s each on 8 vCPUs (AMD EPYC 9755).", "the free atom in r²SCAN, in our DFT code (1 atoms): 25 s on 8 vCPUs (AMD EPYC).", "the free atom in r²SCAN+rVV10, in our DFT code (1 atoms): 38 s on 8 vCPUs (AMD EPYC).", "the free atom in PBEsol, in our DFT code (1 atoms): 18 s on 8 vCPUs (AMD EPYC).", "the free atom in HSE06, in our DFT code (1 atoms): 29 s on 8 vCPUs (AMD EPYC).", "the free atom in DD-PBE0, in our DFT code (1 atoms): 29 s on 8 vCPUs (AMD EPYC 9755).", "the guest's own crystal, relaxed in r²SCAN, in our DFT code (2 atoms): 18 s on 8 vCPUs (AMD EPYC).", "the guest's own crystal, relaxed in r²SCAN+rVV10, in our DFT code (2 atoms): 19 s on 8 vCPUs (AMD EPYC).", "the guest's own crystal, relaxed in PBEsol, in our DFT code (2 atoms): 13 s on 8 vCPUs (AMD EPYC)."]}